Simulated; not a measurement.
{"formula": "Ba2Ir2In3Sn", "space_group": "Cm", "property": "plasma frequency and Fermi velocity", "method": {"name": "r²SCAN", "program": "The DFT code and BoltzTraP2 26.3.1", "known_error": "In our tests on 28 metals, its plasma frequencies missed the measured ones by 13% in the median and were mostly too high, most of all in the magnets Fe and FeSn, at 1.7 and 2.6 times the measured."}, "notes": ["BoltzTraP2 interpolated the bands from 713 irreducible k-points. The sums over the Fermi surface are at 300 K, without spin–orbit coupling. The plasma frequency is Drude's, unscreened. All electrons are taken to have one mean free path λ, which isn't calculated. Correlations that make electrons heavier are left out."], "structure": {"cell": {"a": 11.833, "b": 4.481, "c": 7.99, "beta": 90.23}, "sites": [["Ba", "2a", 0, 0, 0], ["Ba", "2a", 0.1024, 0, 0.5026], ["Ir", "2a", 0.2679, 0, 0.9926], ["Ir", "2a", 0.8306, 0, 0.5046], ["In", "2a", 0.3802, 0, 0.3034], ["In", "2a", 0.3853, 0, 0.6907], ["In", "2a", 0.7196, 0, 0.1957], ["Sn", "2a", 0.7203, 0, 0.8073]], "relaxed_in": "r²SCAN", "starting_structure": "a calculated one from the Open Quantum Materials Database"}, "values": {"plasma_frequency_eV": 3.16, "rms_fermi_velocity_1e5_m_per_s": 4.82, "resistivity_times_mean_free_path_1e-16_ohm_m2": 24.9, "lowest_plasma_frequency_eV": 2.55, "highest_plasma_frequency_eV": 3.57, "resistivity_times_mean_free_path_along_best_axis_1e-16_ohm_m2": 20.0, "resistivity_times_mean_free_path_along_worst_axis_1e-16_ohm_m2": 35.5}, "ground_state": {"method": "r²SCAN", "program": "dft", "energy_above_hull_meV_per_atom": 3, "magnetic_order": "none"}, "notes_on_the_results": {"notes": ["The plasma frequency is 3.57 eV along b, 3.28 at 5° from the normal to the ab plane and 2.55 at 5° from a, with a root mean square of 3.16. On their own k-mesh, these sums have 0.44 states per eV and atom at the Fermi level.", "The resistivity times λ is 20.0 × 10⁻¹⁶ Ω m² along b, 23.8 at 7° from the normal to the ab plane and 35.5 at 7° from a, with a harmonic mean of 24.9."]}, "run_times": {"this_property": ["r²SCAN single point with band energies, 5 runs (8 atoms, 225 k-points): from 14 s (bands at 112 k-points) to 33 s (bands at 713 k-points) on 16 vCPUs (AMD EPYC), summing to 2.1 min.", "BoltzTraP2, band interpolation and Boltzmann transport, 3 runs (8 atoms, 5 bands): from 4 s (112 irreducible k-points) to 5 s (713 irreducible k-points) on 4 vCPUs (AMD EPYC), summing to 13 s.", "Together these used 35 vCPU-minutes."]}}